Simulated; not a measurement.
{"formula": "Sr3Co2RhO9", "space_group": "C2", "property": "Bader charges", "method": {"name": "r²SCAN+U (U = 2.3 eV on Co), with Bader's analysis of the density", "program": "our DFT code", "known_error": "In our tests on over 100 crystals, our DFT code's and VASP's mean charges of an element differed by 0.01 e in the median, and by about 0.3 e at most, in perchlorates, where our DFT code's match a calculation with all the electrons."}, "notes": ["Sites are numbered by element in the order of the structure's list, and are given only where an element's atoms differ by 0.05 e or more.", "A Bader charge is not an oxidation state: in a salt it's usually smaller, and in an alloy it also counts how the atoms share the space.", "Our own script averages the atoms' charges, and gives any maximum of the density on a bond between two like atoms of a non-metal or metalloid to those atoms.", "The remaining notes are on the crystal's structure and ground state.", "r²SCAN+U can choose the wrong magnetic order, or give one to a crystal that really has none.", "With a U, an order of the d orbitals can distort a crystal far more than it really does."], "caution": "The crystal's structure or ground state is in some doubt; see the notes after the results.", "values": {"mean_charges_e": {"Sr": 1.64, "Co": 1.73, "Rh": 1.95, "O": -1.15}, "charges_of_unlike_sites_e": {"O1": -1.25, "O2": -1.11, "O3": -1.13, "O4": -1.1, "O5": -1.2}, "mean_basin_volumes_Å3": {"Sr": 15.6, "Co": 7.3, "Rh": 9.4, "O": 12.1}}, "structure": {"cell": {"a": 9.639, "b": 5.5, "c": 6.763, "beta": 90.83}, "sites": [["Sr", "2a", 0, 0, 0], ["Sr", "4c", 0.1657, 0.5013, 0.3299], ["Co", "4c", 0.1666, 0.5015, 0.8488], ["Rh", "2b", 0, 0.0045, 0.5], ["O", "2a", 0, 0.4865, 0], ["O", "4c", 0.0842, 0.7616, 0.6641], ["O", "4c", 0.088, 0.2583, 0.6585], ["O", "4c", 0.1587, 0.0027, 0.3333], ["O", "4c", 0.247, 0.2317, 0.0016]], "relaxed_in": "r²SCAN+U (U = 2.3 eV on Co)", "starting_structure": "a calculated one from the Alexandria database"}, "ground_state": {"method": "r²SCAN+U", "program": "our DFT code", "energy_above_hull_meV_per_atom": 20, "magnetic_order": "antiferromagnetic", "kind_of_order_is_decided_in_this_method": false}, "notes_on_the_results": {"notes": ["The remaining notes are on the crystal's structure and ground state.", "The crystal's relaxation began in space group P-3m1 with 15 atoms in the primitive cell, and didn't keep that symmetry.", "The crystal has moments on Rh, which has no U, and in our tests on such compounds so narrow a gap in r²SCAN+U was typically a seventh of HSE06's.", "The ground state leaves out spin–orbit coupling, which is strong on Rh, and can change or remove the moments, and with them the order and any gap."]}, "run_times": {"this_property": ["Our DFT code, r²SCAN+U single point with Bader charges (30 atoms, 120 k-points, spin-polarised): 2.3 min on 16 vCPUs (Intel Xeon)."]}}